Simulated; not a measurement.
{"material": "amorphous SiO₂/largely crystalline HfO₂ with an oxide layer of 50% Ca and 50% U", "family": "dipole layers between amorphous silica and largely crystalline hafnia", "design": {"dopant": "U", "codopant": "Ca", "share": 50}, "added_cations_1e14_per_cm2": {"Ca": 3.63, "U": 3.63}, "method": "Learned potentials made this structure. NEP89 quenched the two films, and PET-MAD relaxed them, and then, with every mass set to 25 u, melted the middle of the stack at 5000 K, held it at 3200 K for 4.5 ps, cooled it to 1400 K in 9 ps and then to 100 K, and relaxed it. r²SCAN at 500 eV (PAW, Γ point, dipole correction) then relaxed it for up to 12 steps, towards 0.12 eV/Å. Atoms tagged 0 stayed where the potentials put them, and those tagged 2 moved as one body. The undoped stacks' and crystalline oxides' values were calculated beforehand in the DFT code, with the same PAW files. A threshold shift is the vacuum step of a blank, which is the same stack with a layer of HfO₂, less this stack's.", "check_against_measurements": "This method missed its check: for six elements, differences between mean shifts were 0.32 V off, where 0.25 was allowed and predicting no change gives 0.44. That supports a large change's direction, and not its size. The other quantities are unchecked. No measured shift was compared for Ca. No measured shift was compared for U.", "limits": "There is no silicon channel, gate metal or fixed charge, and the layer was put at the interface by hand. The potentials have no explicit long-range electrostatics. PET-MAD's energies favour large dipoles more than r²SCAN's do, so it probably exaggerates differences between layers. The slab's free faces can set its gap. The melt's height is fixed by an assumed volume for each oxide, which the added thickness mostly repeats.", "note": "This is one small glass. Its step scatters from glass to glass by 0.6 to 1.2 V, depending on the layer, so only the mean of many is a prediction. A state's shares are as the DFT code divides it among the atoms, and another division would give other shares.", "zero_of_the_shifts": "The blank only adds HfO₂ to HfO₂, which should shift nothing, yet its vacuum step lies 0.26 ± 0.05 V from that of the stack with no layer, for an unknown cause. So the zero of these shifts is unsure by about that much, and those from the blank were mostly more negative than the measured ones.", "threshold_shift_of_all_cells_V": {"mean": -0.321, "standard_error": 0.074, "cells": 124, "mean_from_the_stack_with_no_layer": -0.041}, "r2SCAN": {"vacuum_step_hafnia_less_silica_eV": -1.954, "slab_gap_eV": 1.567, "highest_filled_state_shares": {"Si": 0.02, "O": 0.93, "Hf": 0.02, "U": 0.02, "Ca": 0.01}, "lowest_empty_state_shares": {"Si": 0.0, "O": 0.1, "Hf": 0.01, "U": 0.9, "Ca": 0.0}, "threshold_shift_V": 0.021, "largest_force_left_eV_per_angstrom": 0.115, "dopants": {"Ca": {"effective_coordination_number": 4.81, "oxygen_bond_angstrom": 2.326, "share_of_its_oxygens_on_Si": 0.65, "share_of_its_oxygens_on_Hf": 0.41}, "U": {"effective_coordination_number": 4.69, "oxygen_bond_angstrom": 2.027, "share_of_its_oxygens_on_Si": 0.11, "share_of_its_oxygens_on_Hf": 0.74}}, "Si_O_Si_bridges": 42, "oxygens_on_one_Si": 12, "O_O_bonds": 0}, "structure_from_the_learned_potentials": {"cell_angstrom": [10.5, 10.5, 30.0], "elements": "Si O O O O Si Si O O O Si O Si O O Si Si O Si Si O O O O O O O Si O O Si O O O O O O O Si O Si Si O O Si O Si O O O O Si O O O O Si O O O Si O O Si O O Si O O Si Si Si O Hf Hf O O O O O O O O Hf O Hf O O O O O Hf O Hf O Hf O O O O O Hf Hf O O Hf Hf O O O O O Hf Hf O O O O Hf Hf O O O O Hf Hf O O O O Hf Hf O O Hf Hf O Hf Hf O O O Hf O O O O O O U Ca Ca O U O U Ca O O Ca O O O O O O O U", "tags": "000001011011011100101010101100101100001101100101011011011110000110100100221222121111112221212121122121112212111222111122122112111222222112212211111111111111111111111111", "positions_angstrom": [[2.89, 8.423, 5.98], [7.888, 6.806, 6.328], [8.286, 2.009, 7.306], [9.665, 8.575, 5.832], [4.387, 8.602, 5.405], [7.728, 1.08, 14.023], [6.776, 9.222, 8.862], [3.056, 5.691, 10.125], [2.809, 4.429, 15.671], [8.072, 8.752, 7.998], [6.583, 3.014, 15.79], [1.942, 3.479, 11.135], [1.938, 3.24, 7.047], [6.958, 10.411, 9.918], [7.751, 5.848, 10.771], [9.219, 5.829, 10.096], [1.843, 8.073, 8.521], [3.144, 2.26, 6.567], [9.613, 8.529, 11.419], [1.388, 6.0, 6.522], [6.11, 2.075, 10.8], [4.971, 0.527, 5.815], [3.485, 7.706, 12.12], [1.742, 9.541, 5.623], [10.079, 4.582, 10.654], [8.966, 5.626, 8.516], [9.907, 7.268, 10.362], [4.573, 6.965, 13.135], [0.643, 9.047, 7.98], [0.4, 2.81, 6.743], [0.16, 0.746, 10.317], [2.182, 4.626, 6.284], [1.512, 6.071, 12.184], [4.215, 3.427, 9.971], [7.006, 9.18, 5.57], [5.868, 2.868, 6.259], [1.496, 6.551, 8.053], [10.315, 5.756, 6.224], [2.46, 6.821, 11.155], [6.355, 7.92, 9.785], [8.16, 8.385, 6.403], [6.255, 0.493, 11.302], [7.426, 0.187, 15.386], [10.125, 0.452, 6.352], [8.85, 5.644, 6.893], [9.312, 1.335, 14.015], [0.329, 9.528, 6.442], [2.033, 8.04, 10.123], [4.987, 1.571, 8.318], [9.725, 9.941, 10.59], [1.834, 0.74, 20.364], [9.874, 1.693, 7.324], [1.698, 0.443, 10.628], [4.802, 10.474, 11.653], [2.157, 7.042, 5.545], [8.023, 8.267, 11.804], [6.968, 7.225, 11.131], [10.184, 2.022, 11.246], [0.132, 8.553, 12.622], [5.635, 9.435, 7.735], [4.702, 1.822, 6.726], [6.578, 3.609, 8.621], [3.113, 8.473, 7.597], [0.317, 3.463, 11.561], [6.778, 2.422, 14.301], [1.97, 3.516, 8.632], [2.764, 4.127, 9.898], [10.328, 1.296, 8.809], [8.047, 4.34, 6.429], [5.538, 2.664, 9.425], [7.188, 3.207, 7.151], [5.518, 9.542, 6.121], [3.507, 2.184, 22.768], [0.007, 0.713, 24.161], [0.678, 1.346, 14.707], [7.003, 2.183, 22.772], [5.252, 4.671, 24.537], [5.258, 7.112, 24.588], [6.562, 3.935, 18.717], [5.259, 9.92, 24.534], [1.387, 4.823, 18.064], [0.437, 3.727, 13.138], [8.702, 8.801, 20.912], [3.45, 10.11, 20.493], [1.766, 3.958, 20.891], [5.139, 7.478, 19.291], [0.004, 4.711, 22.58], [0.001, 7.435, 22.775], [0.012, 9.962, 22.576], [3.603, 3.32, 18.818], [1.76, 9.917, 24.532], [8.867, 7.896, 18.972], [3.504, 4.712, 22.582], [3.631, 4.648, 20.416], [0.005, 2.186, 22.774], [6.971, 4.73, 20.542], [8.845, 6.815, 17.127], [3.505, 7.432, 22.778], [8.753, 4.671, 24.536], [5.246, 8.815, 20.969], [7.009, 7.43, 22.769], [1.683, 7.656, 19.061], [1.714, 5.062, 13.953], [7.702, 6.247, 19.484], [1.759, 1.859, 24.584], [3.508, 0.713, 24.159], [5.352, 2.36, 18.712], [8.751, 7.115, 24.595], [1.811, 8.681, 20.93], [5.834, 6.674, 17.533], [5.297, 5.973, 20.625], [3.511, 9.957, 22.577], [7.005, 5.965, 24.164], [8.753, 3.301, 23.063], [10.269, 0.859, 16.724], [1.316, 7.813, 17.07], [2.34, 1.515, 16.382], [5.328, 2.489, 16.692], [7.004, 0.715, 24.163], [8.755, 8.551, 23.06], [0.658, 6.349, 14.904], [1.753, 4.667, 24.536], [8.759, 9.924, 24.528], [5.289, 3.423, 20.89], [7.546, 5.364, 17.464], [1.754, 8.548, 23.06], [6.86, 8.704, 19.031], [3.213, 6.312, 19.337], [0.015, 6.55, 19.651], [5.253, 1.864, 24.59], [5.254, 3.303, 23.062], [5.258, 8.549, 23.061], [1.749, 7.11, 24.59], [7.006, 9.961, 22.579], [0.0, 5.963, 24.166], [6.975, 10.157, 20.364], [3.558, 8.823, 18.908], [1.756, 3.301, 23.06], [3.502, 5.963, 24.168], [2.073, 1.195, 13.398], [8.753, 1.864, 24.59], [7.006, 4.708, 22.581], [0.068, 10.345, 20.518], [5.097, 0.784, 20.104], [8.705, 9.263, 17.337], [0.119, 9.09, 19.019], [5.05, 7.669, 14.512], [6.795, 0.805, 18.337], [8.785, 8.138, 14.712], [8.541, 0.816, 17.376], [2.038, 9.584, 12.52], [4.547, 5.774, 15.796], [7.244, 0.476, 12.601], [10.379, 8.112, 15.674], [5.847, 6.736, 12.17], [10.496, 4.317, 19.712], [6.807, 8.542, 15.676], [9.168, 4.407, 18.31], [8.804, 0.648, 19.9], [3.338, 1.637, 11.637], [3.78, 5.612, 13.605], [8.705, 3.685, 20.929], [7.958, 2.704, 16.649], [0.859, 9.741, 14.991], [6.566, 4.658, 15.796], [0.534, 3.195, 15.659], [0.468, 2.59, 18.886], [1.915, 3.182, 17.127]]}, "structure_after_r2SCAN": {"cell_angstrom": [10.5, 10.5, 30.0], "elements": "Si O O O O Si Si O O O Si O Si O O Si Si O Si Si O O O O O O O Si O O Si O O O O O O O Si O Si Si O O Si O Si O O O O Si O O O O Si O O O Si O O Si O O Si O O Si Si Si O Hf Hf O O O O O O O O Hf O Hf O O O O O Hf O Hf O Hf O O O O O Hf Hf O O Hf Hf O O O O O Hf Hf O O O O Hf Hf O O O O Hf Hf O O O O Hf Hf O O Hf Hf O Hf Hf O O O Hf O O O O O O U Ca Ca O U O U Ca O O Ca O O O O O O O U", "tags": "000001011011011100101010101100101100001101100101011011011110000110100100221222121111112221212121122121112212111222111122122112111222222112212211111111111111111111111111", "positions_angstrom": [[2.89, 8.423, 5.98], [7.888, 6.806, 6.328], [8.286, 2.009, 7.306], [9.665, 8.575, 5.832], [4.387, 8.602, 5.405], [7.59, 1.408, 13.894], [6.776, 9.222, 8.862], [3.048, 5.748, 10.113], [2.768, 4.734, 15.692], [8.072, 8.752, 7.998], [6.529, 3.501, 15.451], [1.962, 3.526, 11.097], [1.938, 3.24, 7.047], [6.958, 10.42, 9.919], [7.745, 5.866, 10.799], [9.2, 5.82, 10.094], [1.843, 8.073, 8.521], [3.144, 2.26, 6.567], [9.636, 8.504, 11.438], [1.388, 6.0, 6.522], [5.992, 2.077, 10.789], [4.971, 0.527, 5.815], [3.432, 7.786, 12.062], [1.742, 9.541, 5.623], [10.047, 4.55, 10.628], [8.966, 5.626, 8.516], [9.931, 7.233, 10.417], [4.522, 7.098, 13.098], [0.643, 9.047, 7.98], [0.4, 2.81, 6.743], [0.227, 0.742, 10.282], [2.182, 4.626, 6.284], [1.467, 6.077, 12.155], [4.224, 3.517, 9.908], [7.006, 9.18, 5.57], [5.868, 2.868, 6.259], [1.496, 6.551, 8.053], [10.315, 5.756, 6.224], [2.416, 6.854, 11.145], [6.355, 7.927, 9.788], [8.16, 8.385, 6.403], [6.223, 0.505, 11.274], [7.152, 0.631, 15.276], [10.125, 0.452, 6.352], [8.85, 5.644, 6.893], [9.166, 1.653, 14.063], [0.329, 9.528, 6.442], [1.969, 8.068, 10.125], [4.987, 1.571, 8.318], [9.855, 9.913, 10.65], [1.846, 1.289, 19.84], [9.874, 1.693, 7.324], [1.783, 0.49, 10.548], [4.792, 10.462, 11.684], [2.157, 7.042, 5.545], [8.043, 8.298, 11.774], [6.962, 7.25, 11.137], [10.237, 1.989, 11.245], [0.136, 8.513, 12.711], [5.635, 9.435, 7.735], [4.702, 1.822, 6.726], [6.578, 3.609, 8.621], [3.113, 8.473, 7.597], [0.348, 3.453, 11.488], [6.697, 2.813, 13.993], [1.97, 3.516, 8.632], [2.766, 4.189, 9.857], [10.328, 1.296, 8.809], [8.047, 4.34, 6.429], [5.514, 2.689, 9.392], [7.188, 3.207, 7.151], [5.518, 9.542, 6.121], [3.468, 2.766, 22.378], [-0.033, 1.296, 23.772], [0.645, 1.793, 14.461], [6.963, 2.766, 22.383], [5.213, 5.253, 24.148], [5.218, 7.694, 24.199], [6.565, 4.455, 18.362], [5.219, 10.503, 24.144], [1.371, 5.186, 17.906], [0.453, 3.674, 13.078], [8.68, 9.329, 20.518], [3.419, 10.641, 20.104], [1.746, 4.478, 20.555], [5.082, 8.021, 18.935], [-0.036, 5.294, 22.191], [-0.038, 8.017, 22.386], [-0.027, 10.545, 22.187], [3.582, 3.781, 18.485], [1.72, 10.5, 24.142], [8.877, 8.418, 18.606], [3.465, 5.294, 22.193], [3.555, 5.188, 20.018], [-0.034, 2.768, 22.385], [6.906, 5.302, 20.171], [8.732, 7.387, 16.743], [3.466, 8.015, 22.389], [8.714, 5.253, 24.147], [5.209, 9.346, 20.574], [6.97, 8.013, 22.38], [1.682, 8.221, 18.527], [1.608, 5.15, 13.982], [7.778, 6.739, 19.151], [1.72, 2.442, 24.195], [3.468, 1.296, 23.77], [5.364, 2.874, 18.401], [8.712, 7.698, 24.206], [1.778, 9.269, 20.541], [5.85, 7.14, 17.251], [5.246, 6.524, 20.247], [3.472, 10.54, 22.188], [6.966, 6.547, 23.775], [8.714, 3.883, 22.674], [10.338, 1.518, 16.591], [1.301, 8.179, 16.596], [2.308, 1.889, 16.119], [5.285, 3.016, 16.379], [6.965, 1.298, 23.774], [8.715, 9.133, 22.671], [0.418, 6.49, 14.703], [1.713, 5.25, 24.147], [8.72, 10.506, 24.139], [5.235, 3.984, 20.504], [7.56, 5.839, 17.097], [1.715, 9.131, 22.671], [6.835, 9.198, 18.634], [3.2, 6.84, 18.884], [0.032, 7.105, 19.22], [5.214, 2.446, 24.201], [5.215, 3.886, 22.673], [5.219, 9.131, 22.672], [1.71, 7.692, 24.201], [6.966, 10.543, 22.19], [-0.039, 6.546, 23.777], [6.952, 10.673, 19.954], [3.526, 9.371, 18.495], [1.716, 3.884, 22.671], [3.463, 6.545, 23.778], [2.092, 1.372, 13.254], [8.714, 2.446, 24.2], [6.967, 5.291, 22.192], [0.1, 10.876, 20.102], [5.075, 1.319, 19.792], [8.736, 9.843, 17.002], [0.14, 9.616, 18.604], [4.92, 7.928, 14.42], [6.751, 1.313, 18.023], [8.568, 8.645, 14.422], [8.52, 1.332, 17.02], [2.095, 9.734, 12.448], [4.442, 6.113, 15.781], [7.247, 0.62, 12.534], [10.287, 8.409, 15.113], [5.825, 6.82, 12.185], [10.4, 4.911, 19.442], [6.662, 8.927, 15.564], [9.206, 4.968, 17.902], [8.795, 1.119, 19.46], [3.442, 1.74, 11.551], [3.711, 5.773, 13.611], [8.628, 4.218, 20.551], [7.924, 3.217, 16.31], [0.636, 10.184, 14.78], [6.533, 5.142, 15.446], [0.568, 3.705, 15.42], [0.246, 3.103, 18.78], [1.821, 3.462, 17.022]]}, "run_times": ["melt and quench of 2 cells with the learned potential PET-MAD, 64 runs (168 atoms): 3,967 to 7,503 s each on 4 vCPUs (AMD EPYC).", "r²SCAN relaxation, 128 runs (168 atoms): 435 to 2,648 s each on 16 vCPUs (AMD EPYC, Intel Xeon).", "HSE06 single point, 4 runs (168 atoms): 721 to 2,052 s each on 16 vCPUs (AMD EPYC, Intel Xeon)."]}